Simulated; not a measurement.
{"material": "amorphous Si₀.₆Ca₀.₄O₁.₆ on monolayer MoS₂", "family": "amorphous insulators on monolayer channels", "design": {"channel": "MoS2", "host": "Si", "guest": "Ca", "share": 0.4, "nitrogen": 0}, "what": "one periodic stack of amorphous Si₀.₆Ca₀.₄O₁.₆ and monolayer MoS₂, with two interfaces", "formula": "Ca20Mo12H8O84S24Si30", "method": "A stack is periodic, with one perfect trigonal prismatic sheet of 12 formula units between the two faces of a film of the insulator. The film was melted and quenched alone by the learned potential PET-MAD, with every mass set to 25 u, and four hydrogens on each face, which extra anions balance (two H₂O in an oxide). Restraints kept it within 21 Å, the anions apart, and each hydrogen on an anion near its face. That potential, with D3's dispersion, laid the sheet on the film and set the stack's height. Then r²SCAN+rVV10 relaxed its atoms for up to about eight steps at Γ, and r²SCAN at one other k-point lined up the sheet and the film's middle by the potentials at their atoms. The insulator's edges are medians over 6 cells of the glass alone, which PET-MAD quenched and r²SCAN relaxed. They are from PBE0 with 1/ε∞ of exact exchange, in one snapshot of PET-MAD's zero-point and 300 K vibrations. The sheet is cut from the 2H crystal, as r²SCAN+rVV10 relaxes that. Its edges are the free sheet's in HSE06, each moved as spin–orbit coupling moves r²SCAN's. The code is our DFT code, but for the crystal, the spin–orbit shifts and the glass's ε∞, which are VASP's.", "check_against_measurements": {"summary": "This method failed its check, against 20 barriers for holes by photoemission on MoS₂ and WS₂ of one or more layers. A change of insulator was 1.31 eV off (root mean square), where 0.5 was allowed and predicting no change gives 1.28. The values were 1.0 eV off, and the worst, one each of TiO₂ and ZnO, 2.5 eV. Three changes of channel on silica were 0.95 eV off, against 0.57. Six conduction edges by internal photoemission were from 0.4 eV too low to 1.4 eV too high. These figures are from before hydrogen was tethered to the anions in the melt. The channel's gap, which the barrier for electrons subtracts, is unchecked, as are the density, the permittivity and the bonds.", "properties": {}}, "caveats": ["The barriers rest on the dipoles of the film's faces, which the potential and the assumed amount of hydrogen set, and the standard errors leave that out. The potential feels no long-range field, and nothing keeps a film unpolarised. So a stack's barriers are for the film's middle, between faces whose own can differ by 2 eV. An insulator that is grown on a sheet may meet it quite differently, and its screening of the sheet's gap isn't included.", "A stack has a gap if r²SCAN gives it over 0.3 eV at its one k-point. The others are averaged in, and the mean is unsound if they are the majority.", "By our own rule, a cell is partly crystallised if its cations' strongest Bragg peak is over half a perfect crystal's. Glassy ones have 0.15 to 0.4 of it, and some lie between.", "The hybrid's gaps of these glasses can miss those of real films by about 2 eV either way. Silica's is 9.9 eV against a measured 8.9 (Afanas'ev and Stesmans, 2000).", "The quick quench leaves defects in some films, such as molecules of water, or silicon with under four anions."], "against_photoemission": "This very pair wasn't compared. In the check's SiO₂ on monolayer MoS₂, the insulator's conduction edge over the channel's valence edge is 1.41 eV above one group's measured value. In the check's SiO₂ on multilayer MoS₂, the insulator's conduction edge over the channel's valence edge is 0.97 eV above one group's measured value. This design may miss by another amount.", "this_stack": {"electron_barrier_ev": 2.251, "hole_barrier_ev": 3.546, "r2scan_gap_at_one_k_point_ev": 2.007}, "mean_of_all_stacks": {"electron_barrier_ev": 3.211, "hole_barrier_ev": 2.586, "percent_with_a_gap": 100.0}, "partly_crystallised": false, "strongest_bragg_peak_of_the_cations": 0.183, "closest_pair_across_without_hydrogen": {"atoms": "S–O", "angstrom": 2.69}, "hydrogens_on_no_anion": 0, "oxygens_with_two_or_more_hydrogens": 1, "silicons_with_under_four_anions": 0, "quench_ps": 13.8, "structure_from_learned_potential": {"lattice_angstrom": [[11.0, 0.0, 0.0], [-5.5, 9.526, 0.0], [0.0, 0.0, 27.75]], "sites_fractional": [["Mo", 0.2034, 0.6996, 0.056], ["S", 0.8696, 0.3662, 0.0005], ["S", 0.8706, 0.3669, 0.1125], ["Mo", 0.3712, 0.0333, 0.0561], ["S", 0.0362, 0.6993, 0.0], ["S", 0.0378, 0.7023, 0.1116], ["Mo", 0.2027, 0.1999, 0.056], ["S", 0.8687, 0.8667, 0.0011], ["S", 0.8729, 0.8679, 0.1134], ["Mo", 0.3708, 0.5344, 0.0561], ["S", 0.034, 0.1977, 0.0007], ["S", 0.0378, 0.2006, 0.1128], ["Mo", 0.5385, 0.8669, 0.0572], ["S", 0.2025, 0.5321, 0.0004], ["S", 0.2034, 0.5328, 0.1119], ["Mo", 0.5377, 0.3654, 0.0573], ["S", 0.2038, 0.0339, 0.9997], ["S", 0.2035, 0.0341, 0.1113], ["Mo", 0.7054, 0.701, 0.058], ["S", 0.3725, 0.3674, 0.0008], ["S", 0.369, 0.3678, 0.1118], ["Mo", 0.8695, 0.0323, 0.0575], ["S", 0.542, 0.7022, 0.0022], ["S", 0.5363, 0.6995, 0.1135], ["Mo", 0.7036, 0.1987, 0.0567], ["S", 0.372, 0.8659, 0.0004], ["S", 0.3699, 0.8666, 0.1121], ["Mo", 0.8703, 0.5336, 0.0565], ["S", 0.5389, 0.2005, 0.0008], ["S", 0.5367, 0.1978, 0.1126], ["Mo", 0.0359, 0.8666, 0.0558], ["S", 0.703, 0.5336, 0.0012], ["S", 0.7038, 0.5322, 0.1133], ["Mo", 0.0364, 0.3656, 0.0563], ["S", 0.7043, 0.0326, 0.001], ["S", 0.7036, 0.0339, 0.1135], ["O", 0.2258, 0.7426, 0.5003], ["Si", 0.4243, 0.4599, 0.791], ["O", 0.4164, 0.8786, 0.3458], ["O", 0.6453, 0.1395, 0.5152], ["Si", 0.1007, 0.2139, 0.5924], ["Si", 0.8728, 0.883, 0.3568], ["O", 0.2077, 0.5556, 0.8561], ["O", 0.2854, 0.9549, 0.2095], ["O", 0.8849, 0.0158, 0.2476], ["O", 0.0571, 0.7962, 0.7461], ["O", 0.2087, 0.4876, 0.2449], ["O", 0.7802, 0.6431, 0.7227], ["Si", 0.174, 0.5075, 0.6255], ["O", 0.5656, 0.6771, 0.6206], ["O", 0.9779, 0.8664, 0.6697], ["O", 0.0733, 0.291, 0.7448], ["O", 0.0576, 0.1262, 0.6431], ["O", 0.3975, 0.2306, 0.1903], ["Si", 0.6254, 0.8403, 0.6291], ["Si", 0.0356, 0.8023, 0.8074], ["O", 0.7641, 0.3821, 0.2641], ["O", 0.1393, 0.7793, 0.2793], ["O", 0.1151, 0.0918, 0.4493], ["Ca", 0.9937, 0.5247, 0.2589], ["Si", 0.8972, 0.4941, 0.6426], ["Si", 0.243, 0.5036, 0.3027], ["Ca", 0.625, 0.7798, 0.4557], ["Si", 0.3672, 0.1179, 0.2311], ["O", 0.7009, 0.1466, 0.8712], ["Ca", 0.1063, 0.1133, 0.7663], ["O", 0.3381, 0.5042, 0.7537], ["Si", 0.9263, 0.9802, 0.6607], ["O", 0.1212, 0.5288, 0.3266], ["Si", 0.6929, 0.3773, 0.3824], ["Si", 0.4257, 0.2471, 0.7232], ["O", 0.6071, 0.8515, 0.6893], ["O", 0.4609, 0.8656, 0.4546], ["O", 0.7993, 0.9322, 0.623], ["Ca", 0.2371, 0.1657, 0.8823], ["O", 0.2557, 0.1259, 0.2682], ["O", 0.8804, 0.2829, 0.4632], ["O", 0.551, 0.2052, 0.7231], ["Ca", 0.1729, 0.7456, 0.3578], ["Si", 0.1653, 0.0254, 0.4088], ["Si", 0.2532, 0.8118, 0.2372], ["O", 0.7439, 0.1381, 0.2867], ["O", 0.7135, 0.4536, 0.7993], ["Si", 0.7198, 0.9944, 0.7212], ["O", 0.8661, 0.0265, 0.3423], ["O", 0.2183, 0.6245, 0.4193], ["O", 0.863, 0.7355, 0.8095], ["Ca", 0.4346, 0.2501, 0.6126], ["Ca", 0.4771, 0.0471, 0.3999], ["Ca", 0.7558, 0.1473, 0.5865], ["O", 0.2412, 0.9744, 0.5176], ["O", 0.8786, 0.6542, 0.2206], ["O", 0.2031, 0.5181, 0.6832], ["Ca", 0.0218, 0.4192, 0.3981], ["O", 0.5987, 0.4486, 0.3737], ["O", 0.2807, 0.6416, 0.5969], ["O", 0.4636, 0.3665, 0.6827], ["Si", 0.4659, 0.8131, 0.3038], ["O", 0.208, 0.1673, 0.5668], ["O", 0.5089, 0.145, 0.2608], ["O", 0.8594, 0.4689, 0.3798], ["O", 0.4623, 0.2215, 0.8892], ["O", 0.5461, 0.4209, 0.5605], ["O", 0.5072, 0.4516, 0.2675], ["Si", 0.1551, 0.8341, 0.4829], ["O", 0.7648, 0.416, 0.5144], ["O", 0.2712, 0.9945, 0.6085], ["Ca", 0.2382, 0.9068, 0.6816], ["O", 0.8246, 0.8928, 0.5003], ["O", 0.2503, 0.371, 0.322], ["O", 0.0767, 0.6948, 0.8318], ["Si", 0.2885, 0.4879, 0.8847], ["O", 0.6042, 0.202, 0.6283], ["Ca", 0.4388, 0.9332, 0.5385], ["Ca", 0.4177, 0.5519, 0.5611], ["O", 0.4011, 0.3064, 0.7751], ["Si", 0.176, 0.0031, 0.5665], ["O", 0.039, 0.9361, 0.3702], ["O", 0.9925, 0.6465, 0.6692], ["O", 0.9717, 0.1866, 0.5601], ["O", 0.9329, 0.412, 0.8408], ["Si", 0.7379, 0.5979, 0.7824], ["O", 0.7488, 0.7951, 0.3947], ["Si", 0.6653, 0.2306, 0.2857], ["O", 0.0586, 0.1716, 0.8391], ["Ca", 0.6213, 0.627, 0.3244], ["O", 0.8744, 0.9991, 0.7135], ["O", 0.8482, 0.7845, 0.3106], ["O", 0.1234, 0.9614, 0.8225], ["O", 0.2001, 0.3453, 0.9127], ["O", 0.2043, 0.3801, 0.6047], ["O", 0.1792, 0.6734, 0.2016], ["O", 0.6972, 0.0058, 0.7755], ["O", 0.7625, 0.6556, 0.5383], ["O", 0.7308, 0.1238, 0.6879], ["O", 0.5737, 0.9213, 0.5948], ["O", 0.7986, 0.5064, 0.6028], ["Ca", 0.5291, 0.5943, 0.6954], ["O", 0.9892, 0.7659, 0.4895], ["Si", 0.3246, 0.7053, 0.4621], ["Si", 0.171, 0.4537, 0.7383], ["O", 0.6241, 0.2383, 0.3438], ["O", 0.3163, 0.1154, 0.3849], ["Si", 0.7881, 0.0166, 0.2894], ["O", 0.4016, 0.8263, 0.2528], ["O", 0.1209, 0.547, 0.7685], ["O", 0.1938, 0.8895, 0.4282], ["O", 0.0069, 0.8993, 0.5665], ["O", 0.8038, 0.3869, 0.6848], ["Si", 0.7125, 0.4928, 0.5527], ["O", 0.5833, 0.5909, 0.78], ["Ca", 0.3935, 0.2843, 0.3312], ["Si", 0.076, 0.5458, 0.8255], ["O", 0.3751, 0.4439, 0.8451], ["O", 0.4131, 0.6206, 0.9138], ["Si", 0.6666, 0.2293, 0.682], ["Ca", 0.0218, 0.9182, 0.2592], ["Ca", 0.8679, 0.1904, 0.8169], ["O", 0.0032, 0.4479, 0.6188], ["O", 0.4029, 0.6439, 0.3144], ["Si", 0.8922, 0.807, 0.5231], ["Si", 0.7377, 0.2782, 0.4815], ["O", 0.2796, 0.1039, 0.7135], ["O", 0.6457, 0.2765, 0.4338], ["Ca", 0.2893, 0.3341, 0.2294], ["Ca", 0.9535, 0.1235, 0.4817], ["O", 0.6324, 0.8682, 0.2969], ["Si", 0.9395, 0.7304, 0.7037], ["O", 0.3997, 0.6289, 0.4892], ["Ca", 0.7011, 0.3448, 0.8675], ["H", 0.5612, 0.4215, 0.2487], ["H", 0.8539, 0.6329, 0.187], ["H", 0.795, 0.5853, 0.2377], ["H", 0.2125, 0.6063, 0.2121], ["H", 0.0855, 0.2478, 0.8624], ["H", 0.6213, 0.0555, 0.8654], ["H", 0.4152, 0.7081, 0.909], ["H", 0.4704, 0.145, 0.9027]]}, "structure_after_r2scan": {"lattice_angstrom": [[11.0, 0.0, 0.0], [-5.5, 9.526, 0.0], [0.0, 0.0, 27.75]], "sites_fractional": [["Mo", 0.2389, 0.7339, 0.0563], ["S", 0.9056, 0.3996, 0.0005], ["S", 0.9049, 0.4011, 0.1133], ["Mo", 0.4056, 0.0679, 0.056], ["S", 0.0717, 0.7324, 0.9994], ["S", 0.0727, 0.7365, 0.1111], ["Mo", 0.238, 0.2341, 0.0564], ["S", 0.9024, 0.9013, 0.0003], ["S", 0.9074, 0.8993, 0.1135], ["Mo", 0.4056, 0.5684, 0.0567], ["S", 0.068, 0.2315, 0.0019], ["S", 0.0734, 0.2342, 0.1141], ["Mo", 0.5722, 0.9011, 0.0576], ["S", 0.237, 0.5654, 0.0009], ["S", 0.2397, 0.5685, 0.1133], ["Mo", 0.5718, 0.3994, 0.0573], ["S", 0.2392, 0.0695, 0.9988], ["S", 0.2366, 0.0655, 0.111], ["Mo", 0.7389, 0.734, 0.0573], ["S", 0.4065, 0.4017, 0.0007], ["S", 0.4045, 0.4012, 0.1126], ["Mo", 0.9043, 0.0662, 0.0583], ["S", 0.5739, 0.7358, 0.0016], ["S", 0.5721, 0.734, 0.1138], ["Mo", 0.7387, 0.2336, 0.0571], ["S", 0.4068, 0.9004, 0.0003], ["S", 0.4043, 0.9014, 0.113], ["Mo", 0.9052, 0.5667, 0.0563], ["S", 0.5742, 0.235, 0.0006], ["S", 0.571, 0.2322, 0.1132], ["Mo", 0.071, 0.9007, 0.0547], ["S", 0.7376, 0.5667, 0.0006], ["S", 0.7388, 0.5663, 0.1131], ["Mo", 0.0718, 0.4003, 0.0575], ["S", 0.7392, 0.0668, 0.0013], ["S", 0.7376, 0.0674, 0.1143], ["O", 0.2145, 0.7305, 0.5002], ["Si", 0.4202, 0.4523, 0.7909], ["O", 0.4114, 0.8707, 0.3464], ["O", 0.6454, 0.1328, 0.512], ["Si", 0.093, 0.2036, 0.5924], ["Si", 0.8565, 0.8745, 0.3558], ["O", 0.2031, 0.5486, 0.856], ["O", 0.2452, 0.9322, 0.2139], ["O", 0.8661, 0.0015, 0.2448], ["O", 0.0512, 0.7845, 0.7453], ["O", 0.212, 0.469, 0.2474], ["O", 0.7748, 0.6335, 0.7212], ["Si", 0.1695, 0.4968, 0.6255], ["O", 0.5587, 0.668, 0.6202], ["O", 0.9727, 0.858, 0.6695], ["O", 0.0669, 0.2799, 0.7447], ["O", 0.0496, 0.1165, 0.6431], ["O", 0.3879, 0.2092, 0.1883], ["Si", 0.6189, 0.8315, 0.628], ["Si", 0.0289, 0.7915, 0.8066], ["O", 0.7208, 0.3641, 0.2631], ["O", 0.1201, 0.7862, 0.2898], ["O", 0.1071, 0.0822, 0.4522], ["Ca", 0.9377, 0.5277, 0.2796], ["Si", 0.8922, 0.4843, 0.6413], ["Si", 0.2298, 0.4932, 0.3046], ["Ca", 0.6151, 0.7727, 0.4565], ["Si", 0.3453, 0.1004, 0.2312], ["O", 0.696, 0.1401, 0.873], ["Ca", 0.1068, 0.1077, 0.768], ["O", 0.3315, 0.4938, 0.754], ["Si", 0.919, 0.9699, 0.6605], ["O", 0.1152, 0.5361, 0.3237], ["Si", 0.6843, 0.3618, 0.3768], ["Si", 0.4208, 0.2395, 0.7235], ["O", 0.5989, 0.8445, 0.688], ["O", 0.4472, 0.8554, 0.4548], ["O", 0.7926, 0.921, 0.6225], ["Ca", 0.2346, 0.1636, 0.8856], ["O", 0.2453, 0.1323, 0.2669], ["O", 0.8802, 0.2801, 0.4599], ["O", 0.5451, 0.1961, 0.7226], ["Ca", 0.1758, 0.7426, 0.3622], ["Si", 0.1517, 0.0168, 0.4098], ["Si", 0.2138, 0.7911, 0.2441], ["O", 0.7296, 0.1295, 0.2835], ["O", 0.7072, 0.443, 0.797], ["Si", 0.7129, 0.9863, 0.7203], ["O", 0.8477, 0.015, 0.3392], ["O", 0.2089, 0.6089, 0.4203], ["O", 0.8562, 0.7255, 0.8082], ["Ca", 0.4247, 0.2395, 0.613], ["Ca", 0.4658, 0.0415, 0.3993], ["Ca", 0.7487, 0.1398, 0.5851], ["O", 0.2313, 0.9615, 0.5188], ["O", 0.9101, 0.6779, 0.2181], ["O", 0.1999, 0.5077, 0.6832], ["Ca", 0.0275, 0.4003, 0.3904], ["O", 0.5939, 0.4381, 0.3704], ["O", 0.2761, 0.6301, 0.5966], ["O", 0.4584, 0.3588, 0.6831], ["Si", 0.4482, 0.7986, 0.3028], ["O", 0.1981, 0.1551, 0.5666], ["O", 0.481, 0.1118, 0.2606], ["O", 0.8512, 0.4458, 0.3666], ["O", 0.4593, 0.2186, 0.889], ["O", 0.5397, 0.4074, 0.5604], ["O", 0.4924, 0.4431, 0.2686], ["Si", 0.1445, 0.823, 0.4834], ["O", 0.7578, 0.4082, 0.5113], ["O", 0.2612, 0.9849, 0.6097], ["Ca", 0.2365, 0.9001, 0.6832], ["O", 0.8164, 0.8842, 0.5007], ["O", 0.2158, 0.3684, 0.3394], ["O", 0.0684, 0.6831, 0.8312], ["Si", 0.2898, 0.4867, 0.8846], ["O", 0.5954, 0.1917, 0.6277], ["Ca", 0.4342, 0.9265, 0.5362], ["Ca", 0.4123, 0.5404, 0.5609], ["O", 0.3958, 0.2978, 0.7755], ["Si", 0.1655, 0.9907, 0.5674], ["O", 0.0209, 0.9311, 0.3724], ["O", 0.9864, 0.6372, 0.6675], ["O", 0.9643, 0.1785, 0.5602], ["O", 0.927, 0.4006, 0.8397], ["Si", 0.7325, 0.5884, 0.7805], ["O", 0.7308, 0.787, 0.3933], ["Si", 0.6378, 0.2088, 0.2835], ["O", 0.0567, 0.1664, 0.8405], ["Ca", 0.6083, 0.6191, 0.3244], ["O", 0.8656, 0.9881, 0.7131], ["O", 0.836, 0.7739, 0.3102], ["O", 0.1165, 0.9505, 0.8219], ["O", 0.2027, 0.3448, 0.9132], ["O", 0.1994, 0.3689, 0.6051], ["O", 0.1152, 0.6386, 0.2159], ["O", 0.6886, 0.9977, 0.7745], ["O", 0.7515, 0.6447, 0.5381], ["O", 0.7252, 0.1156, 0.6864], ["O", 0.5687, 0.9127, 0.5929], ["O", 0.7958, 0.4942, 0.6002], ["Ca", 0.5176, 0.5855, 0.695], ["O", 0.9784, 0.7542, 0.4898], ["Si", 0.3142, 0.6931, 0.463], ["Si", 0.1648, 0.4428, 0.7382], ["O", 0.6031, 0.216, 0.3423], ["O", 0.3003, 0.107, 0.3841], ["Si", 0.7696, 0.0048, 0.286], ["O", 0.363, 0.7997, 0.2548], ["O", 0.1154, 0.5374, 0.768], ["O", 0.1831, 0.8825, 0.429], ["O", 0.9964, 0.8864, 0.5671], ["O", 0.7966, 0.3784, 0.6834], ["Si", 0.7057, 0.4813, 0.5512], ["O", 0.5784, 0.5826, 0.7785], ["Ca", 0.3631, 0.2811, 0.3322], ["Si", 0.0705, 0.5353, 0.8251], ["O", 0.3748, 0.4404, 0.8452], ["O", 0.4183, 0.6221, 0.9114], ["Si", 0.6601, 0.2205, 0.6811], ["Ca", 0.0186, 0.9263, 0.261], ["Ca", 0.8583, 0.1755, 0.8189], ["O", 0.9988, 0.4366, 0.619], ["O", 0.3932, 0.6326, 0.3162], ["Si", 0.8824, 0.7965, 0.5234], ["Si", 0.7366, 0.2728, 0.4782], ["O", 0.2743, 0.0968, 0.7138], ["O", 0.6465, 0.2708, 0.4301], ["Ca", 0.3046, 0.3456, 0.2173], ["Ca", 0.9454, 0.1175, 0.4816], ["O", 0.6135, 0.8574, 0.2919], ["Si", 0.9345, 0.7206, 0.7025], ["O", 0.3933, 0.6215, 0.4903], ["Ca", 0.6944, 0.3371, 0.8661], ["H", 0.5563, 0.411, 0.2579], ["H", 0.9491, 0.6591, 0.189], ["H", 0.8126, 0.6438, 0.212], ["H", 0.1573, 0.5779, 0.2204], ["H", 0.0816, 0.243, 0.8634], ["H", 0.6144, 0.0482, 0.873], ["H", 0.4102, 0.7055, 0.9116], ["H", 0.4666, 0.1475, 0.9071]]}, "definitions": "The barrier for holes is the channel's valence edge less the insulator's, and that for electrons is the insulator's conduction edge less the channel's. By our own rule, the glass's valence edge passes over one filled level for every 20 anions, which in oxides usually puts it 0.2 to 0.7 eV under the highest, and with nitrogen can put it further. Its conduction edge passes over up to as many empty levels that are spread over fewer than ten atoms.", "run_times": ["r²SCAN and HSE06 on the channel in our DFT code, 2 runs (3 to 12 atoms): 8 to 30 s each on 16 vCPUs (AMD EPYC, Intel Xeon).", "melt, quench and vibrations of the glass with PET-MAD, 6 runs (117 atoms): 1,856 to 2,880 s each on 4 vCPUs (AMD EPYC).", "r²SCAN relaxation of the glass in our DFT code, 6 runs (117 atoms): 149 to 402 s each on 16 vCPUs (AMD EPYC).", "levels of the glass in our DFT code, once with HSE06 and twice with dielectric-dependent PBE0, 6 runs (117 atoms): 276 to 575 s each on 16 vCPUs (AMD EPYC).", "melt and quench of the film with PET-MAD, 16 runs (142 atoms): 2,393 to 6,678 s each on 4 vCPUs (AMD EPYC).", "relaxation of the sheet on the film with PET-MAD and D3, 16 runs (178 atoms): 488 to 1,239 s each on 4 vCPUs (AMD EPYC).", "r²SCAN+rVV10 relaxation of the stack in our DFT code, 16 runs (178 atoms): 70 to 119 s each on 16 vCPUs (AMD EPYC, Intel Xeon)."]}